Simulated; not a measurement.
{"formula": "Dy2O3", "space_group": "C2/m", "property": "point defect", "of": {"defect": "interstitial O"}, "method": {"name": "r²SCAN supercell at one k-point, searched from several starting structures in PBEsol, relaxed in VASP, given its energies by single points in our DFT code, corrected for its size, and set against HSE06's band edges", "program": "VASP 6.6.1 for the supercells' structures, with our DFT code for their energies, our DFT code for the band edges and the permittivity, and pydefect 0.10.1 for the correction", "known_error": "This sort of defect wasn't checked systematically, but donors' levels deeper than 0.1 eV were 0.4 eV from measured ones on average, and anion vacancies' 0.6 eV; formation energies were 0.5 eV off for Schottky and Frenkel pairs, nearly all in halides, and a like calculation of neutral oxygen vacancies was 0.8 eV off. All those tests but the oxygen vacancies' had VASP's energies for the supercells, and not our DFT code's. The cells weren't relaxed again in our DFT code, which would usually change the energies only slightly."}, "notes": ["Charges from +2 to −2 were calculated, in a supercell of 75 atoms whose images lie 10.2 Å apart. There, at one mean-value k-point, away from Γ, VASP relaxed 19 defect structures with PBEsol, and then, with r²SCAN, the best at each charge that the defect held. A relaxation stops, often at its first step in the second functional, once it is predicted to gain under 4 meV more in the first or 8 meV in the second, and that gain is counted. One that runs out of steps may have up to 50 meV left. The size correction (after Kumagai and Oba) uses a static permittivity of 18 to 28 by axis.", "Aligned by the mean electrostatic potential, HSE06's valence-band top lies 0.72 eV below r²SCAN's, and its conduction-band bottom 0.26 eV above r²SCAN's, whose gap is 4.58 eV with the supercell's settings. The 4f electrons of Dy are held in the core, so any band edge, level or trapping that they would bring is left out. Unless it is said below, a deep level stays put while those edges move, so its depth changes by that edge's shift.", "Each charge's spin was chosen in PBEsol, at a k-point that splits degenerate levels, so a higher one may be the true one. Only its likeliest places were calculated, so a lower one may have been missed. Only the nearest neighbours are listed, so longer bonds may be left out. HSE06 often makes so wide a gap too narrow, by a few tenths of an eV or, in the widest, by over 2 eV, so levels may lie further from one edge or both than is given, and one just inside the true gap may be missed. The edges' error also passes into the formation energies of charged states, and of those with a shallow or localised carrier.", "The remaining notes are on the crystal's structure and ground state.", "Dy is calculated as trivalent, with its 4f electrons held in the core, so their moment and levels are left out. Its PAW file is pslibrary's, regenerated with an added f projector that was set by agreement with VASP.", "The gap in r²SCAN is usually too narrow, but the 4f levels that are left out, above all Pr's and Tb's, can really lie inside a wide gap, and make the real one narrower still."], "caution": "Some of these results are doubtful; see the notes after them.", "values": {"host_band_gap_eV": 5.56, "stable_charges": [1, 0, -2], "further_charges_may_be_stable": true, "transition_levels": [{"charges": "+1/0", "above_valence_band_eV": null, "below_conduction_band_eV": null}, {"charges": "0/-2", "above_valence_band_eV": 2.35, "below_conduction_band_eV": 3.21}], "formation_energy_with_fermi_level_at_valence_band_top_eV": {"+1": null, "0": 1.63, "-1": 4.06, "-2": 6.33}, "formation_energy_with_fermi_level_in_mid_gap_eV": 0.77, "growth_for_these_energies": {"favours_the_defect": "most", "chemical_potentials_from_elements_at_0_K_eV": {"O": -1.1}, "in_equilibrium_with": ["O₂ gas at 1000 K and 1 bar"]}, "opposite_growth": {"chemical_potentials_from_elements_at_0_K_eV": {"O": -6.47}, "in_equilibrium_with": ["elemental Dy"], "adds_to_formation_energy_eV": 5.37}, "unpaired_electrons": {"+1": 1, "0": 0, "-2": 0}}, "structure": {"cell": {"a": 13.91, "b": 3.486, "c": 8.596, "beta": 100.07}, "sites": [["Dy", "4i", 0.135, 0, 0.487], ["Dy", "4i", 0.1907, 0, 0.1373], ["Dy", "4i", 0.4669, 0, 0.1869], ["O", "2a", 0, 0, 0], ["O", "4i", 0.0287, 0, 0.6564], ["O", "4i", 0.2941, 0, 0.3764], ["O", "4i", 0.3251, 0, 0.0299], ["O", "4i", 0.3721, 0, 0.7175]], "relaxed_in": "r²SCAN", "starting_structure": "a calculated one from the Open Quantum Materials Database"}, "ground_state": {"method": "r²SCAN", "program": "our DFT code", "energy_above_hull_meV_per_atom": 27, "magnetic_order_without_4f_moments": "none"}, "notes_on_the_results": {"notes": ["The formation energies and levels are from single points in our DFT code with r²SCAN, at the same k-point, on the structures that VASP relaxed: the perfect cell's and the defect's at charges of +2, +1, 0, −1 and −2. The elements' energies are our DFT code's too, as the chemical potentials are. The structures, the spins, the orbitals that decide which states count and the relaxation that follows a capture are VASP's. So are r²SCAN's own gap and band edges above. Our DFT code holds the 4f electrons of Dy in the core too, with an f projector that was set by agreement with VASP.", "The level (0/−2) takes more than one electron at once, but there the charge −1 lies 0.08 eV higher, so near that a negative U isn't shown. It isn't clear whether one of its orbitals shifts with a band edge from r²SCAN to HSE06, which leaves its donor level (between 4.82 and 5.54 eV below the conduction-band bottom) unsettled.", "At a charge of −2, it has 6 Dy at 2.33 to 2.46 Å and 8 O at 2.46 to 2.85 Å. At a charge of 0, it has 1 O at 1.49 Å, and one O atom has moved 0.7 Å away from it. At a charge of +1, with one unpaired electron and 51% of the atoms' spin on four O, it has 1 O at 1.45 Å, and one O atom has moved 0.7 Å away from it.", "From its element at 0 K, whatever else that would form, it costs 1.10 eV less.", "At a charge of 0 the defect can capture an electron from the conduction-band bottom, which frees 3.13 eV. Its luminescence isn't settled, since with the atoms held the charge of −1 didn't stay on the defect, so these numbers are only for information. The atoms then rearrange, by 28.1 amu^½ Å in mass-weighted distance, and give 3.44 eV to phonons, which is more than that, so it gives off no light. Of that relaxation, 0.22 eV is the correction for the cell's size, mostly for the ions' polarisation beyond it. The motion and its forces are only those within the cell. An atom moves by 1.5 Å or more, so that distance is too long if a like site lies nearer. By the forces that set off that motion, the phonons' mean energy is 7 meV, and so the Huang–Rhys factor is 467. The two states' parabolas cross 0.01 eV up, which is the classical barrier to capture without light. Any error in HSE06's gap passes into these energies. This capture is at the level (0/−1), 2.43 eV above the valence-band top and 3.13 eV below the conduction-band bottom. That isn't among the levels above, since the state at a charge of −1 misses being stable by 0.08 eV where it comes nearest. In that state, with one unpaired electron and 56% of the atoms' spin on one O, it has 6 O at 2.32 to 2.81 Å and 6 Dy at 2.42 to 2.55 Å.", "These numbers aren't settled, and are only for information. With the Fermi level at the valence-band top, the formation energy came out at 0.89 eV at a charge of +1. Counted from the valence-band top, the runs put the level (+1/0) at 0.74 eV.", "With the Fermi level at the valence-band top, the formation energy is 1.93 eV at a charge of +2. By these runs that charge is never stable, and in a larger cell the defect may not keep it.", "O₂ is taken as no richer than at 1000 K and 1 bar, and all else is at 0 K. With the Fermi level less than 2.40 eV below the conduction-band bottom its energy is below zero, so it would form until it had pushed the Fermi level back.", "The remaining notes are on the crystal's structure and ground state.", "The crystal lies 27 meV per atom above another structure of this formula, one from the Materials Project in space group Ia-3."]}, "run_times": {"this_property": ["Our DFT code, r²SCAN single point (15 atoms, 60 k-points): 9 s on 4 vCPUs (AMD EPYC).", "Our DFT code, r²SCAN single point, 6 runs (1 k-point): from 16 s (76 atoms, charged cell) to 32 s (76 atoms, spin-polarised, charged cell) on 16 vCPUs (Intel Xeon), summing to 2.1 min.", "Our DFT code, HSE06 single point with band energies (15 atoms, 36 k-points, bands at 4 k-points): 94 s on 16 vCPUs (AMD EPYC).", "Our DFT code, r²SCAN single point with band energies (15 atoms, 108 k-points, bands at 4 k-points): 11 s on 4 vCPUs (AMD EPYC).", "Our DFT code, r²SCAN DFPT Γ-point phonons, permittivity and Born charges with their ground state (15 atoms, 60 k-points, 80-point k-mesh for the field's response in a reduced basis, 192-point k-mesh for the sum of the electric susceptibility): 12 min on 16 vCPUs (Intel Xeon).", "pydefect, finite-size charge corrections, 19 runs: 2 to 3 s each on 4 vCPUs (AMD EPYC), summing to 49 s.", "Its runs, timed or not, include those on the perfect crystal, and any on an element, but not those behind its hull of competing phases."]}}